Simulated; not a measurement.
{"formula": "Ba3Eu2Si2N6", "space_group": "C2/c", "property": "magnetic ordering temperature, exchange couplings and magnons", "method": {"name": "r²SCAN+U (U = 5.4 eV on Eu) linear response, with a classical Monte Carlo", "program": "The DFT code and UppASD 6.0.2", "known_error": "It gave 0.5 to 2.9 times the measured one, and came within a quarter for none."}, "notes": ["The spins are turned slightly, with all the electrons free to relax, and the energy is mapped on E = −Σ J e·e over pairs of unit vectors, so a positive J favours parallel spins.", "The Curie–Weiss temperature is much rougher than an ordering temperature, and can have the wrong sign where couplings compete.", "A coupling's neighbours are the number of such pairs that an atom of its first site has, on average.", "With the same couplings, quantum spins S would have mean-field and Curie–Weiss temperatures (S + 1)/S times as large as these classical ones.", "The model leaves out the spins' dipolar energy, which matters where they order at a few kelvin.", "With a U the couplings and magnons may still be too strong. Classical spins order too low, which can hide that in the temperature.", "The remaining notes are on the crystal's structure and ground state.", "r²SCAN can make the volume of a compound of divalent Eu 5% too small.", "r²SCAN puts europium's filled 4f states too high, so the real gap may be much wider than r²SCAN's.", "r²SCAN can choose the wrong magnetic order, or give one to a crystal that really has none."], "caution": "Some of these results are doubtful; see the notes after them.", "structure": {"cell": {"a": 10.162, "b": 6.914, "c": 13.482, "beta": 101.71}, "sites": [["Ba", "4e", 0, 0.0962, 0.25], ["Ba", "8f", 0.0622, 0.2346, 0.9945], ["Eu", "8f", 0.1544, 0.4372, 0.7149], ["Si", "8f", 0.222, 0.3526, 0.4229], ["N", "8f", 0.0655, 0.4511, 0.3721], ["N", "8f", 0.1633, 0.0964, 0.654], ["N", "8f", 0.2135, 0.0939, 0.4454]], "relaxed_in": "r²SCAN", "starting_structure": "a guess, made by putting other elements into another crystal's structure, and relaxing or resizing it with learned potentials"}, "values": {"curie_temperature_K": 21, "mean_field_temperature_K": 47, "curie_weiss_temperature_K": 47, "model_keeps_the_order": true, "magnon_bandwidth_meV": 6.8, "spin_wave_stiffness_meV_Å2": 5.4, "exchange_stiffness_pJ_per_m": 0.13, "mean_spins_with_what_they_induce_μB": {"Eu": 7.0}, "chief_couplings": [{"pair": "Eu–Eu", "distance_Å": 3.46, "neighbours": 1, "J_meV": 5.98}, {"pair": "Eu–Eu", "distance_Å": 3.98, "neighbours": 2, "J_meV": 2.83}, {"pair": "Eu–Eu", "distance_Å": 6.07, "neighbours": 1, "J_meV": 0.1}, {"pair": "Eu–Eu", "distance_Å": 6.91, "neighbours": 2, "J_meV": 0.07}]}, "ground_state": {"method": "r²SCAN", "program": "dft", "energy_above_hull_meV_per_atom": 16, "magnetic_order": "ferromagnetic"}, "notes_on_the_results": {"notes": ["Europium's couplings are weak, so they can be sensitive to the PAW data, to the U, and to the orbitals on which that acts, which here are orthogonalised pseudo-atomic ones.", "In this calculation it is an insulator.", "All of one atom's couplings add up to: Eu +12.0 meV. The model fades them out between 7 and 14 Å, and each sum is of the faded ones, though the chief couplings are given whole.", "In the model this order is stable against every small turn, so no spiral, canting or other order lies lower.", "In one direction its order has next to no stiffness, since its layers or chains are hardly coupled or since couplings cancel, and a lone layer or chain of such spins never quite orders. So the Monte Carlo's figure is only an estimate: the temperature at which the order spreads across the finite sample that was simulated, or across one of its layers. Whether and where the real crystal orders would depend on its anisotropy and on quantum fluctuations, which are left out.", "The magnons are from linear spin-wave theory without anisotropy. Their stiffness is the geometric mean of three principal values that run from 1.2 to 12 meV Å².", "The response is on a k-mesh of 75 points, with a smearing of 0.05 eV."]}, "run_times": {"this_property": ["r²SCAN+U single point (26 atoms, 36 k-points, spin-polarised, light settings): 7 s on 16 vCPUs (AMD EPYC).", "r²SCAN+U single point with exchange couplings (26 atoms, 75 k-points, spin-polarised): 16 min on 8 vCPUs (Intel Xeon).", "UppASD, classical Heisenberg Monte Carlo temperature scan with the model's ground state and spin waves (4 spins and 204 couplings per cell, supercells of some thousands of spins): 4.1 min on 2 vCPUs (AMD EPYC).", "Together these used 2.3 vCPU-hours."]}}